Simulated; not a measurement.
{"formula": "Ti3O", "space_group": "P312", "property": "surface energy and work function", "of": {"face": "(0 0 0 1)", "terminations": ["3 Ti, with 3 Ti at 2.24 Å beneath it as cut", "2 O, with 3 Ti at 1.26 Å beneath it as cut"]}, "method": {"name": "r²SCAN on a slab", "program": "dft", "known_error": "In our r²SCAN tests, work functions were 0.2 eV too low on average and up to 0.7 (37 faces of 16 crystals), and five elements' mean surface energies within 21% of measurement; compounds' are untested."}, "notes": ["The surface stress is rough: in our test on one face of a metal, it went from 0.8 to 1.9 N/m with the mesh and the thickness.", "The cut breaks 39.5 Ti–Ti (3.01 to 3.06 Å) and 26.3 Ti–O (2.11 Å) bonds per nm², for the two new faces together.", "The slab's two sides differ, so its energy and stress are their means, and any pair of numbers is in the order of the terminations.", "The slab is bare and stoichiometric. A learned potential (PET-OMat) chose its cut and starting positions, from which r²SCAN relaxed it, with its middle held. A reconstruction may have been missed, and no other thickness was tried.", "The remaining notes are on the crystal's structure and ground state.", "A real form can lie above another if it is made at high pressure or temperature. DFT can also misrank two forms, as r²SCAN puts rutile above anatase, and hcp Co above bcc."], "caution": "The crystal's structure or ground state is in some doubt; see the notes after the results.", "structure": {"cell": {"a": 5.131, "c": 14.221}, "sites": [["Ti", "6l", 0.0066, 0.3339, 0.9117], ["Ti", "6l", 0.3334, 0.0052, 0.5787], ["Ti", "6l", 0.3338, 0.0062, 0.2447], ["O", "1a", 0, 0, 0], ["O", "1c", "1/3", "2/3", 0], ["O", "2g", 0, 0, 0.3332], ["O", "2i", "2/3", "1/3", 0.3331]], "relaxed_in": "r²SCAN", "starting_structure": "a calculated one from the Materials Project", "slab": {"atoms": 24, "thickness_A": 14.2, "surface_cell": {"a": 5.13, "b": 5.13, "gamma": 120.0}}}, "values": {"mean_surface_energy_J_per_m2": 2.04, "work_function_eV": [4.57, 4.58], "mean_tensile_surface_stress_averaged_over_directions_N_per_m": 0.0, "outer_atoms_move_out_from_slab_middle_A": [{"Ti": -0.04}, {"O": -0.28}]}, "ground_state": {"method": "r²SCAN", "program": "dft", "energy_above_hull_meV_per_atom": 10, "magnetic_order": "none"}, "notes_on_the_results": {"notes": ["Another cut of this face gives 1.95 J/m², as the mean of its two sides.", "Another cut of this face gives 1.97 J/m².", "The remaining notes are on the crystal's structure and ground state.", "The crystal lies 10 meV per atom above another structure of this formula, one from our own calculations in space group Cmmm."]}, "run_times": {"this_property": ["The learned potential PET-OMat, first guess at the structure, which DFT may not use (24 atoms): 8 s on 4 vCPUs (AMD EPYC).", "The learned potential PET-OMat, screening and relaxations of candidate slabs, 4 runs: from 47 s (at most 112 atoms, 1 face) to 3.0 min (at most 190 atoms, 8 faces) on 16 vCPUs, summing to 7.7 min.", "r²SCAN relaxation in a fixed cell, 6 runs (cell with vacuum): from 28 s (24 atoms, 64 k-points, 4 steps) to 9.6 min (120 atoms, 15 k-points, 5 steps) on 16 vCPUs, summing to 21 min.", "r²SCAN single point, 10 runs: from 28 s (24 atoms, 121 k-points, cell with vacuum) to 8.0 min (120 atoms, 28 k-points, cell with vacuum) on 16 vCPUs (AMD EPYC), summing to 27 min.", "Together these used 15 vCPU-hours.", "These runs were for 6 cuts of its faces together."]}}